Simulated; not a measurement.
{"formula": "Mn3Pt", "space_group": "P6_3/mmc", "property": "electric field gradients and quadrupole couplings", "method": {"name": "r²SCAN", "program": "dft", "known_error": "These runs use the DFT code's usual PAW data, as the ground state did."}, "notes": ["The gradients are for atoms at rest. Vzz is the tensor's principal value of largest size. A coupling is the size of eQVzz/h, for the isotope's tabulated quadrupole moment Q (Stone, IAEA, INDC(NDS)-0833, 2021).", "Spin–orbit coupling is left out, which can move the gradients at and beside Pt. In our tests it moved some heavy elements' by next to nothing, and Bi's in Bi₂Se₃ by over half.", "We haven't compared a gradient at Pt with measurement, so the known error doesn't cover it.", "The remaining notes are on the crystal's structure and ground state.", "r²SCAN can give a metal moments that are too large, or that the real one lacks, and can choose the wrong order.", "r²SCAN's large moments on Mn made several metals' volumes over 5% too large in our tests."], "caution": "Some of these results are doubtful; see the notes after them.", "values": {"sites": {"Mn": {"Vzz_1e21_V_per_m2": 1.6, "asymmetry": 0.17, "isotope": "55Mn", "quadrupole_coupling_size_MHz": 12.8, "highest_NQR_line_MHz": 3.82}, "Pt": {"Vzz_1e21_V_per_m2": 15.9, "asymmetry": 0.07, "Vzz_axis": "at right angles to c (towards a neighbouring Mn)"}}}, "structure": {"cell": {"a": 5.465, "c": 4.5}, "sites": [["Mn", "6h", 0.831, 0.662, 0.25], ["Pt", "2c", "1/3", "2/3", 0.25]], "relaxed_in": "r²SCAN", "starting_structure": "a calculated one from the Materials Project"}, "ground_state": {"method": "r²SCAN", "program": "dft", "energy_above_hull_meV_per_atom": null, "magnetic_order": "ferrimagnetic"}, "notes_on_the_results": {"notes": ["By Löwdin's projections in the DFT code, Pt's d orbitals hold 9.11 electrons, and dxy + dx²−y² − (dxz + dyz)/2 − dz² is +0.02, with z along the axis of Vzz. These counts move charge from anions to cations, so they compare only between sites with like neighbours, and to about 0.03 electron. A positive imbalance makes Vzz more positive, but uneven p orbitals, which aren't counted, often outweigh it.", "The gradient at Pt is what is left of large parts that cancel.", "At Mn, a coarser mesh of k-points may change the gradient by up to a quarter, or by 0.04 × 10²¹ V/m² where it is small.", "The gradients are those of the magnetic state, whose order, uneven filling of the orbitals or slight distortion can give a site a gradient or an asymmetry that the structure's symmetry forbids. Where it makes a site's atoms differ, the largest is given. Vzz runs from −1.58 to +1.60 at Mn. An NQR line leaves out the hyperfine field of that order, which would split it.", "The remaining notes are on the crystal's structure and ground state.", "A non-collinear magnetic order, of which none was calculated, is likely to be lower.", "In its magnetic order, a distortion shifts atoms by up to 0.03 Å, which is averaged out in the structure that is given.", "We don't give the energy above the hull, which is in doubt."]}, "run_times": {"this_property": ["r²SCAN single point with electric field gradients (8 atoms, 3,240 k-points, spin-polarised): 98 s on 16 vCPUs (Intel Xeon).", "r²SCAN single point with electric field gradients on a coarser k-mesh as a check (8 atoms, 1,728 k-points, spin-polarised): 80 s on 16 vCPUs (Intel Xeon).", "r²SCAN single point (8 atoms, 768 k-points, spin-polarised): 35 s on 16 vCPUs (AMD EPYC).", "Together these used 57 vCPU-minutes."]}}